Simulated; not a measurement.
{"formula": "Li2CePrO2Te2", "space_group": "P4mm", "property": "refractive index and optical absorption", "method": {"name": "r²SCAN by independent particles, moved to HSE06's gap, without excitons, local fields, phonons or spin–orbit coupling", "program": "our DFT code", "known_error": "We have no test on magnets or with 4f electrons held in the core, and in our tests on 54 other crystals with direct gaps over 1.2 eV, it missed the refractive index measured below the gap by 3% on average."}, "notes": ["Spin–orbit coupling, which is left out, splits a partly filled f shell, and may change the gap and this spectrum markedly.", "Spin–orbit coupling, which is left out, may lower the onsets.", "The onsets share the error of HSE06's gap. We have no test on such magnets, and in our tests on 44 magnetic insulators of 3d metals HSE06 missed the measured gap by 0.7 eV on average.", "The remaining notes are on the crystal's structure and ground state.", "Pr is calculated as trivalent, with its 4f electrons held in the core, so their moment and levels are left out. Its PAW file is pslibrary's, regenerated with an added f projector that was set by agreement with VASP.", "r²SCAN can choose the wrong magnetic order, or give one to a crystal that really has none."], "caution": "Some of these results are doubtful; see the notes after them.", "values": {"refractive_index_at_long_wavelengths": 2.22, "electronic_permittivity": 4.91, "refractive_index_at_589_nm": 2.29, "refractive_index_at_589_nm_by_polarisation": {"across c": 2.31, "along c": 2.24}, "birefringence_at_long_wavelengths": 0.071, "birefringence_at_589_nm": 0.084, "abbe_number": 22, "onset_of_direct_absorption_at_1_per_μm_eV": 2.92, "onset_above_band_gap_eV": 0.21, "onset_of_direct_absorption_at_10_per_μm_eV": 5.2, "direct_absorption_at_589_nm_per_μm": 0, "efficiency_of_an_ideal_solar_cell_0.5_μm_thick_by_direct_absorption_percent": 3.3}, "structure": {"cell": {"a": 4.197, "c": 9.65}, "sites": [["Li", "2c", 0.5, 0, 0], ["Ce", "1a", 0, 0, 0.3819], ["Pr", "1b", 0.5, 0.5, 0.6173], ["O", "2c", 0.5, 0, 0.4976], ["Te", "1a", 0, 0, 0.8146], ["Te", "1b", 0.5, 0.5, 0.1812]], "relaxed_in": "r²SCAN", "starting_structure": "a calculated one from the Open Quantum Materials Database"}, "ground_state": {"method": "r²SCAN", "program": "our DFT code", "energy_above_hull_meV_per_atom": 8, "magnetic_order_without_the_4f_moments_of_Pr": "antiferromagnetic", "kind_of_order_is_decided_in_this_method": false}, "notes_on_the_results": {"notes": ["Every transition is moved up by 1.86 eV, which makes the least direct gap 2.75 eV, as in HSE06. The band gap in HSE06 is 2.71 eV, and without phonons nothing is absorbed between the two.", "The transition across r²SCAN's least direct gap is forbidden or nearly so: its Kane energy 2|p|²/m is under 0.01 eV. The first transition at that point whose mean Kane energy is 1 eV or more lies 2.70 eV higher.", "Some polarisation reaches 1 per μm at 2.84 eV, but from 3.84 to 4.24 eV none does, and only at 4.44 eV do they all. By axis, it is first reached at 2.89 eV across c and 4.44 eV along c. In between, the strongest absorption falls back to 0.41 per μm, at 4.08 eV.", "Up to 10 eV, the mean ε₂, smoothed by 0.1 eV, has peaks of 0.62 at 4.5 eV, 8.8 at 6.2 eV and 11 at 7.7 eV.", "Sunlight (AM1.5G) offers 3.9 mA/cm² above the band gap of 2.71 eV, of which a film 500 nm thick on a mirror, with no reflection at its front, absorbs 1.5. With only the radiative loss of a perfect absorber with that gap, a film's efficiency would be 3.3%. That is as uncertain as the absorption near the edge.", "The shift exceeds the gap that it corrects, so the strength of the absorption near the edge is uncertain. Where that absorption is strong, the index is uncertain too, even at long wavelengths. In a magnet one shift for all transitions is crude, and those within an ion's own shell, which colour many such crystals, are missing. Its magnetic order, with its orbitals, has less symmetry than the given structure, and so adds to any difference between polarisations. Domains, or warmth, would average that part out. If p, d or f levels of Te form a band edge, spin–orbit coupling mixes them, which can brighten a weak or forbidden transition, though not one that parity forbids, and can shrink the spread between polarisations. The 4f electrons of Pr are held in the core, so every transition from or to them is missing, and the real crystal can absorb light below these onsets. r²SCAN misplaces the f levels of Ce, so the transitions from or to them are unreliable.", "The order of its spins splits polarisations that the given structure makes alike, so the spread of the onsets is unsure, and the birefringence may owe something to that order.", "A weaker band lies below the main absorption, and the onset at 1 per μm may be either's.", "The remaining notes are on the crystal's structure and ground state.", "r²SCAN leaves the 4f electron of trivalent Ce at the Fermi level, which can make an insulator a metal. A partly filled 4f shell has several states in r²SCAN, and a calculation can end in one that is up to 0.1 eV per atom above the lowest. Pr's filled 4f level can really lie above the anions' bands, and narrow the gap greatly.", "The magnetic order is undecided, since the states that were compared may fill their orbitals differently.", "Beside the open 4f shell of trivalent Ce, the gap in r²SCAN usually opens at the 4f levels, and one of this size was typically a third of HSE06's in our tests."]}, "run_times": {"this_property": ["Our DFT code, HSE06 single point with band energies (32 atoms, 3×3×3 k-mesh, bands at 7 k-points, spin-polarised): 43 min on 32 vCPUs (AMD EPYC).", "Our DFT code, r²SCAN single point with independent-particle optics, 2 runs (32 atoms, 72 k-points, spin-polarised): 16 min (1 k-point for the optics, 113 empty bands) and 92 min (196 empty bands, k·p interpolation between the k-points) on 16 vCPUs (Intel Xeon).", "Together these used 52 vCPU-hours."]}}